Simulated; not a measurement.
{"formula": "Sr2RhPt3Zn4", "space_group": "P-4m2", "property": "plasma frequency and Fermi velocity", "method": {"name": "r²SCAN", "program": "The DFT code and BoltzTraP2 26.3.1", "known_error": "In our tests on 28 metals, its plasma frequencies missed the measured ones by 13% in the median and were mostly too high, most of all in the magnets Fe and FeSn, at 1.7 and 2.6 times the measured."}, "notes": ["BoltzTraP2 interpolated the bands from 680 irreducible k-points. The sums over the Fermi surface are at 300 K, without spin–orbit coupling. The plasma frequency is Drude's, unscreened. All electrons are taken to have one mean free path λ, which isn't calculated. Correlations that make electrons heavier are left out."], "values": {"plasma_frequency_eV": 3.72, "rms_fermi_velocity_1e5_m_per_s": 5.71, "resistivity_times_mean_free_path_1e-16_ohm_m2": 21.7, "lowest_plasma_frequency_eV": 2.63, "highest_plasma_frequency_eV": 4.16, "resistivity_times_mean_free_path_along_best_axis_1e-16_ohm_m2": 17.8, "resistivity_times_mean_free_path_along_worst_axis_1e-16_ohm_m2": 38.8}, "structure": {"cell": {"a": 4.304, "c": 10.404}, "sites": [["Sr", "2g", 0, 0.5, 0.2402], ["Rh", "1a", 0, 0, 0], ["Pt", "1b", 0.5, 0.5, 0], ["Pt", "2g", 0, 0.5, 0.631], ["Zn", "1c", 0.5, 0.5, 0.5], ["Zn", "1d", 0, 0, 0.5], ["Zn", "2g", 0, 0.5, 0.8737]], "relaxed_in": "r²SCAN", "starting_structure": "a calculated one from the Alexandria database"}, "ground_state": {"method": "r²SCAN", "program": "dft", "energy_above_hull_meV_per_atom": 22, "magnetic_order": "none"}, "notes_on_the_results": {"notes": ["The plasma frequency is 4.16 eV in the ab plane and 2.63 along c, with a root mean square of 3.72. On their own k-mesh, these sums have 0.31 states per eV and atom at the Fermi level.", "The resistivity times λ is 17.8 × 10⁻¹⁶ Ω m² in the ab plane and 38.8 along c, with a harmonic mean of 21.7."]}, "run_times": {"this_property": ["r²SCAN single point with band energies (10 atoms, 256 k-points, bands at 50 k-points): 31 s on 4 vCPUs (AMD EPYC).", "r²SCAN single point with band energies, 6 runs (10 atoms, 256 k-points): from 9 s (bands at 115 k-points) to 31 s (bands at 320 k-points) on 16 vCPUs (AMD EPYC), summing to 2.2 min.", "BoltzTraP2, band interpolation and Boltzmann transport, 4 runs (10 atoms, 8 bands): from 5 s (50 irreducible k-points) to 14 s (680 irreducible k-points) on 4 vCPUs (AMD EPYC), summing to 34 s.", "Together these used 40 vCPU-minutes."]}}